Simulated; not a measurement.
{"formula": "Ni5Zn2", "space_group": "Cccm", "property": "plasma frequency and Fermi velocity", "method": {"name": "r²SCAN", "program": "The DFT code and BoltzTraP2 26.3.1", "known_error": "In our tests on 28 metals, its plasma frequencies missed the measured ones by 13% in the median and were mostly too high, most of all in the magnets Fe and FeSn, at 1.7 and 2.6 times the measured."}, "notes": ["BoltzTraP2 interpolated the bands from 3960 irreducible k-points. The sums over the Fermi surface are at 300 K, without spin–orbit coupling. The plasma frequency is Drude's, unscreened. All electrons are taken to have one mean free path λ, which isn't calculated. Correlations that make electrons heavier are left out.", "These are the figures of the magnetic order that is given, and can change much with that order."], "caution": "The crystal's structure or ground state is in some doubt; see the notes after the results.", "structure": {"cell": {"a": 6.004, "b": 10.78, "c": 4.998}, "sites": [["Ni", "4a", 0, 0, 0.25], ["Ni", "8h", 0, 0.2285, 0.25], ["Ni", "8l", 0.2201, 0.377, 0], ["Zn", "8l", 0.1949, 0.6061, 0]], "relaxed_in": "r²SCAN", "starting_structure": "a calculated one from the Alexandria database"}, "values": {"plasma_frequency_eV": 3.48, "rms_fermi_velocity_1e5_m_per_s": 2.49, "resistivity_times_mean_free_path_1e-16_ohm_m2": 13.2, "lowest_plasma_frequency_eV": 3.27, "highest_plasma_frequency_eV": 3.63, "resistivity_times_mean_free_path_along_best_axis_1e-16_ohm_m2": 11.6, "resistivity_times_mean_free_path_along_worst_axis_1e-16_ohm_m2": 15.0, "spin_polarisation_of_current_percent": 48}, "ground_state": {"method": "r²SCAN", "program": "dft", "energy_above_hull_meV_per_atom": 110, "magnetic_order": "ferromagnetic"}, "notes_on_the_results": {"notes": ["The plasma frequency is 3.63 eV along a, 3.54 along c and 3.27 along b, with a root mean square of 3.48.", "The resistivity times λ is 11.6 × 10⁻¹⁶ Ω m² along c, 13.6 along b and 15.0 along a, with a harmonic mean of 13.2.", "The mean plasma frequency is 2.99 eV for the majority spin and 1.78 eV for the minority spin, which add in squares. In these sums the two spins have 0.17 and 0.70 states per eV and atom, with root-mean-square velocities of 4.88 and 1.42 × 10⁵ m/s. With one relaxation time, the current's spin polarisation is 48%, in favour of the majority spin.", "The remaining notes are on the crystal's structure and ground state.", "DFT often gives a metal weak moments that the real one lacks, so this one's may not be real."]}, "run_times": {"this_property": ["r²SCAN single point with band energies, 23 runs (14 atoms, 576 k-points, spin-polarised): from 43 s (bands at 92 k-points) to 2.4 min (bands at 320 k-points) on 16 vCPUs (Intel Xeon), summing to 33 min.", "BoltzTraP2, band interpolation and Boltzmann transport, 4 runs (14 atoms, 22 bands): from 9 s (92 irreducible k-points) to 17 s (1,410 irreducible k-points) on 4 vCPUs (AMD EPYC), summing to 48 s.", "BoltzTraP2, band interpolation and Boltzmann transport (14 atoms, 22 bands, 3,960 irreducible k-points): 65 s on 32 vCPUs (AMD EPYC).", "Together these used 9.5 vCPU-hours."]}}